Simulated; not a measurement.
{"material": "amorphous Ge₁₆Sb₇Se₇₀Te₇", "family": "selector and phase-change alloys", "design": {"base": "Se", "second": "Te", "second_percent": 7, "third": "Sb", "third_percent": 7, "fourth": "Ge", "fourth_percent": 16}, "nominal_atomic_percent": {"Ge": 16.0, "Sb": 7.0, "Se": 70.0, "Te": 7.0}, "method": "One cell of this glass, which learned potentials quenched from the melt and DFT then relaxed. One cell's values scatter about the glass's. The melts were cooled under a load, which was chosen to bring six trial glasses near their measured densities. So fast a quench leaves more disorder than a real glass has, and the composition may really crystallise or unmix. VASP then calculated the cells in r²SCAN+rVV10 at one k-point, without spin. A cell counts as relaxed if no force is over 0.15 eV/Å. A learned potential proposes how the ions follow a strain or a field, and directions in which it slides are pinned. That can leave one cell's modulus a fifth too high. The moduli are Voigt's averages, an upper bound. Neighbours are counted within 0.4 Å of the sum of their covalent radii but not across four-membered rings, and their means are over the atoms. The mean bond length averages each kind of bond's median. The formation energy is from the elements' crystals and molecules, whose runs had their own cutoff and k-meshes, with no correction. The electrons' responses are plain r²SCAN's. The spectrum is of independent electrons on a finer mesh, with the empty bands raised by HSE06's shift. Tauc's line is fitted where α is 100,000 to 400,000 per cm. The index is at 1550 nm, from that spectrum alone. The index leaves out the defects' absorption, below the Tauc gap or under 0.25 eV in r²SCAN. A nearly gapless cell's index can be a fifth from the others'.", "check_against_measurements": {"summary": "Against measurements on chalcogenide films and glasses, this method's mean error, and its root-mean-square error in a change, were: density 3% low and 4% (32 cases, and 1 with no value); Young's modulus 14% low and 20% (32 cases); index 7% high and 11% (18 cases); dielectric constant κ 4% high and 24% (8 cases, and 2 with no value); Tauc gap 22% low and 29% (27 cases). Over amorphous materials of all sorts, they were 1% high and 2% for 50 bond lengths, and 1% high and 13% for 53 coordination numbers. Between like materials the Tauc gap did no better than predicting no change. There were too few cases to judge dielectric constant κ. No formation energy or thermal conductivity was compared.", "properties": {"density": {"bar": "met", "least_change_taken_as_resolved": "10%"}, "Young's modulus": {"bar": "missed, with an error in a change of 20%, against a bar of 13% and 44% for predicting no change", "least_change_taken_as_resolved": "22%"}, "refractive index": {"bar": "missed, with an error in a change of 11%, against a bar of 3.5% and 22% for predicting no change", "least_change_taken_as_resolved": "13%"}, "mean bond length": {"bar": "missed, with an error in a change of 2.7% among films, against a bar of 2% and 22% for predicting no change", "least_change_taken_as_resolved": "4%"}, "mean coordination number": {"bar": "missed, with an error in a change of 13% (15% among films), against a bar of 10% and 69% for predicting no change", "least_change_taken_as_resolved": "17%"}}, "failed": {"Tauc gap, between like materials": "an error in a change of 29%, against a bar of 9% and 24% for predicting no change"}}, "atoms_in_the_cell": {"Ge": 16, "Sb": 8, "Se": 71, "Te": 7}, "density_g_per_cm3": 4.402, "youngs_modulus_gpa": 13.399, "mean_coordination": 2.392, "mean_bond_length_angstrom": 2.444, "formation_energy_ev_per_atom": -0.114, "static_dielectric_constant": 9.094, "refractive_index": 2.613, "tauc_gap_ev": 1.57, "bulk_modulus_gpa": 11.501, "shear_modulus_gpa": 5.131, "electronic_dielectric_constant": 6.725, "hse06_gap_between_levels_at_gamma_ev": 1.793, "failures": [], "structure_from_the_learned_potential": {"cubic_cell_side_angstrom": 14.806, "positions_angstrom": {"Ge": [[7.717, 0.775, 10.938], [6.483, 3.304, 13.436], [1.492, 10.293, 4.607], [2.55, 4.173, 9.874], [3.121, 10.252, 8.082], [2.249, 2.812, 7.144], [7.617, 3.849, 1.88], [9.549, 9.337, 12.315], [11.584, 4.425, 11.461], [10.618, 2.894, 3.59], [12.752, 9.948, 10.421], [14.623, 8.926, 7.677], [5.729, 13.76, 2.828], [7.443, 1.531, 4.854], [11.289, 1.594, 10.437], [13.754, 14.467, 12.583]], "Sb": [[12.705, 1.663, 0.642], [3.948, 10.691, 1.51], [3.743, 5.486, 12.703], [9.556, 12.722, 11.567], [14.212, 9.515, 2.038], [1.097, 14.326, 0.533], [5.695, 10.43, 5.37], [5.847, 10.119, 12.716]], "Se": [[13.839, 10.992, 8.588], [7.412, 12.128, 10.088], [12.672, 3.346, 9.635], [11.882, 11.549, 5.793], [3.17, 1.965, 9.161], [3.665, 3.748, 5.456], [11.274, 7.425, 0.482], [10.6, 2.513, 12.499], [14.553, 8.796, 5.321], [11.392, 7.999, 13.021], [6.932, 2.967, 11.123], [9.133, 11.213, 13.669], [12.646, 14.446, 10.488], [10.638, 1.036, 2.132], [10.363, 9.925, 10.118], [6.993, 5.64, 13.674], [12.116, 10.582, 0.947], [9.378, 0.896, 9.188], [7.988, 2.271, 0.158], [5.259, 9.341, 7.719], [6.307, 11.503, 2.415], [8.434, 14.619, 12.95], [6.337, 5.704, 1.124], [2.416, 6.241, 0.745], [8.497, 8.499, 3.456], [3.056, 0.908, 1.493], [4.969, 14.588, 0.708], [7.872, 14.357, 3.645], [6.703, 5.85, 6.385], [11.577, 5.039, 0.11], [9.644, 4.845, 2.657], [8.792, 9.003, 7.138], [6.043, 14.059, 10.173], [6.291, 8.142, 4.104], [13.139, 5.104, 13.173], [7.514, 8.332, 11.765], [12.323, 0.562, 6.87], [0.354, 11.708, 3.08], [4.213, 8.712, 11.297], [12.853, 3.274, 4.229], [3.112, 11.965, 9.764], [4.518, 5.412, 10.174], [1.908, 8.278, 8.534], [9.534, 2.322, 5.614], [12.176, 14.172, 14.295], [9.67, 4.938, 8.435], [8.164, 10.991, 6.114], [14.537, 0.793, 2.305], [4.431, 5.709, 6.641], [4.171, 3.065, 13.681], [1.393, 4.548, 11.886], [11.678, 12.529, 2.19], [13.075, 7.227, 8.267], [13.155, 5.643, 4.355], [3.21, 9.041, 3.507], [0.095, 12.421, 12.123], [1.115, 9.663, 0.074], [10.01, 6.024, 10.538], [13.198, 10.87, 12.572], [10.418, 11.673, 3.956], [5.132, 8.84, 0.168], [6.167, 3.064, 3.559], [1.114, 1.124, 5.96], [6.333, 1.201, 6.929], [3.952, 14.34, 4.329], [2.145, 11.677, 6.411], [13.523, 7.687, 10.519], [1.07, 4.658, 8.058], [7.461, 4.334, 8.155], [0.633, 1.151, 13.261], [0.895, 7.44, 14.186]], "Te": [[0.905, 5.171, 4.425], [5.081, 13.794, 6.54], [14.606, 0.303, 8.039], [1.219, 4.279, 1.873], [9.888, 7.539, 5.319], [2.517, 10.552, 11.815], [10.879, 13.317, 7.327]]}}, "structure_relaxed_by_dft": {"cubic_cell_side_angstrom": 14.825, "positions_angstrom": {"Ge": [[7.814, 0.856, 10.871], [6.384, 3.284, 13.365], [1.541, 10.32, 4.666], [2.507, 4.149, 9.768], [3.159, 10.194, 8.135], [2.226, 2.794, 6.996], [7.507, 3.789, 1.828], [9.552, 9.42, 12.453], [11.57, 4.541, 11.545], [10.579, 2.85, 3.429], [12.725, 9.944, 10.46], [14.634, 8.958, 7.698], [5.738, 13.753, 2.883], [7.516, 1.524, 4.83], [11.315, 1.739, 10.438], [13.787, 14.525, 12.549]], "Sb": [[12.762, 1.667, 0.662], [3.982, 10.706, 1.612], [3.559, 5.374, 12.695], [9.716, 12.751, 11.609], [14.36, 9.596, 2.073], [1.103, 14.274, 0.499], [5.75, 10.316, 5.454], [5.805, 10.109, 12.877]], "Se": [[13.843, 11.011, 8.656], [7.737, 12.281, 9.909], [12.57, 3.573, 9.609], [11.883, 11.572, 5.881], [3.28, 2.013, 8.978], [3.561, 3.933, 5.334], [11.28, 7.479, 0.584], [10.652, 2.57, 12.549], [14.617, 8.811, 5.333], [11.443, 8.152, 13.18], [6.969, 3.034, 11.074], [9.121, 11.323, 13.754], [12.698, 14.61, 10.441], [10.641, 0.949, 2.027], [10.316, 9.918, 10.199], [6.805, 5.63, 13.714], [12.249, 10.646, 0.993], [9.439, 1.091, 9.111], [7.87, 2.238, 0.079], [5.284, 9.242, 7.808], [6.324, 11.47, 2.541], [8.627, 14.741, 12.864], [6.117, 5.588, 1.139], [2.481, 6.173, 0.811], [8.501, 8.333, 3.517], [3.068, 0.81, 1.486], [4.986, 14.484, 0.725], [7.914, 14.347, 3.65], [6.673, 5.76, 6.421], [11.571, 5.115, 0.117], [9.543, 4.804, 2.567], [8.824, 8.881, 7.262], [6.198, 14.051, 10.192], [6.249, 8.076, 4.066], [13.17, 5.211, 13.222], [7.522, 8.359, 11.979], [12.349, 0.67, 6.828], [0.466, 11.785, 3.137], [4.168, 8.662, 11.479], [12.858, 3.298, 3.856], [3.236, 11.909, 9.822], [4.413, 5.466, 10.185], [1.881, 8.261, 8.591], [9.627, 2.333, 5.521], [12.25, 14.195, 14.282], [9.533, 5.716, 8.644], [8.246, 10.833, 6.146], [14.595, 0.736, 2.298], [4.352, 5.723, 6.721], [4.076, 2.916, 13.517], [1.268, 4.423, 11.748], [11.796, 12.562, 2.274], [13.081, 7.245, 8.25], [13.048, 5.655, 4.115], [3.204, 9.02, 3.548], [0.079, 12.463, 12.067], [1.182, 9.632, 0.045], [9.759, 6.062, 10.96], [13.225, 10.899, 12.596], [10.474, 11.672, 3.978], [5.187, 8.843, 0.291], [6.142, 3.004, 3.576], [1.149, 1.025, 5.865], [6.315, 1.284, 6.869], [3.969, 14.292, 4.388], [2.181, 11.656, 6.501], [13.478, 7.663, 10.523], [1.0, 4.595, 7.961], [7.755, 4.295, 7.951], [0.688, 1.129, 13.27], [0.86, 7.374, 14.337]], "Te": [[0.796, 5.165, 4.465], [5.244, 13.812, 6.546], [14.641, 0.346, 7.979], [1.273, 4.241, 1.917], [9.786, 7.297, 5.42], [2.447, 10.502, 11.8], [10.934, 13.426, 7.327]]}}, "run_times": ["melt and quench on a learned NEP in LAMMPS, and an anneal on PET-MAD-S 1.6, 6 runs (98 to 102 atoms): 723 to 1,792 s each on 4 vCPUs (AMD EPYC, Intel Xeon).", "r²SCAN+rVV10 relaxation in VASP, 6 runs (98 to 102 atoms): 607 to 1,290 s each on 16 vCPUs (AMD EPYC, Intel Xeon).", "r²SCAN response to a field in VASP, 4 runs (98 to 102 atoms): 1,127 to 2,483 s each on 16 vCPUs (AMD EPYC, Intel Xeon).", "r²SCAN+rVV10 force constants in VASP, 4 runs (98 to 102 atoms): 409 to 881 s each on 16 vCPUs (AMD EPYC, Intel Xeon).", "r²SCAN+rVV10 elastic constants in VASP, 6 runs (98 to 102 atoms): 781 to 1,538 s each on 16 vCPUs (AMD EPYC, Intel Xeon).", "HSE06 levels in VASP, 4 runs (98 to 102 atoms): 209 to 418 s each on 16 vCPUs (AMD EPYC, Intel Xeon).", "r²SCAN optical spectrum in VASP, 4 runs (98 to 102 atoms): 445 to 1,102 s each on 16 vCPUs (Intel Xeon)."]}